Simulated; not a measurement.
{"formula": "RaFeTeO6", "space_group": "P312", "property": "relaxed structure and formation energy", "method": {"name": "r²SCAN+U (U = 2.5 eV on Fe)", "program": "dft", "known_error": "On oxides and halides with a U in our tests, it missed measured formation enthalpies by 0.03 eV per atom and volumes by 1% on average."}, "notes": ["DFT took every step of the relaxation. No distortion of lower symmetry was looked for, except any that an order of spins or orbitals brings, so the crystal may be unstable against one.", "The values with spin–orbit coupling rest on a further run, with no atom moved and the spins started along c. All the others leave it out.", "The hull is built from a list of measured and predicted phases of these elements, in the same method. Most of those were relaxed by a learned potential and then loosely by DFT, which in a few left the potential's cell as it was.", "The energies of the metals with a U, and of O₂, F₂ and Cl₂, each have a shift that is fitted to measured formation enthalpies.", "The formation energy is relative to bcc Ra, Fe's fitted energy, trigonal Te and O₂'s fitted energy.", "Our list of phases has no other structure of this formula, so none was compared.", "Nearly all the compounds of Ra from which the hull is built are copies of like elements' compounds, so a missing competing phase is likelier than usual.", "Radium has no stable isotope, so this crystal is radioactive.", "In our tests on oxides, the gap in r²SCAN with a U missed measured ones by 0.5 eV on average, and was about as often too wide as too narrow.", "r²SCAN+U can choose the wrong magnetic order, or give one to a crystal that really has none."], "caution": "Some of these results are doubtful; see the notes after them.", "structure": {"cell": {"a": 5.2, "c": 5.965}, "sites": [["Ra", "1a", 0, 0, 0], ["Fe", "1d", "1/3", "2/3", 0.5], ["Te", "1f", "2/3", "1/3", 0.5], ["O", "6l", -0.0038, 0.3892, 0.6843]], "relaxed_in": "r²SCAN+U (U = 2.5 eV on Fe)", "before_relaxation": {"source": "a guess, made by putting other elements into another crystal's structure, with its cell estimated from like compounds, by learned potentials and a fit to DFT's volumes", "space_group": "P312", "cell": {"a": 5.134, "c": 5.826}, "sites": [["Ra", "1a", 0, 0, 0], ["Fe", "1d", "1/3", "2/3", 0.5], ["Te", "1f", "2/3", "1/3", 0.5], ["O", "6l", 0.0041, 0.3892, 0.6878]]}}, "values": {"formation_energy_eV_per_atom": -1.792, "energy_above_hull_meV_per_atom": 12, "band_gap_eV": 0.36, "gap_is_direct": false, "least_direct_gap_eV": 0.44, "density_g_per_cm3": 6.01, "volume_Å3_per_atom": 15.52, "magnetic_order": "ferromagnetic", "kind_of_order_is_decided_in_this_method": false, "net_moment_μB_per_formula_unit": 4.0, "formation_energy_with_spin_orbit_eV_per_atom": -1.784, "band_gap_with_spin_orbit_eV": 0.36, "dimensions_of_bonding": 3, "is_polar": false, "nearest_neighbours_Å": {"Te–O": 1.93, "Fe–O": 1.96, "Ra–O": 2.77}, "neighbours": {"Ra": "6 O at 2.77 Å [RaO₆ octahedron, angles 79 to 102°; 6 more O at 3.68 Å]", "Fe": "6 O at 1.96 Å [FeO₆ octahedron, angles 78 to 101°]", "Te": "6 O at 1.93 Å [TeO₆ octahedron, angles 80 to 101°]", "O": "1 Te at 1.93 Å, 1 Fe at 1.96 Å (Te–O–Fe 101°) and 1 Ra at 2.77 Å"}, "lowest_mixture_of_other_formulas": [{"formula": "RaTeO4", "space_group": "Pbcn", "share_of_atoms": 0.667, "formation_energy_eV_per_atom": -1.997, "structure_is_by_analogy": true}, {"formula": "Fe2O3", "space_group": "R-3c", "share_of_atoms": 0.278, "formation_energy_eV_per_atom": -1.703, "structure_is_from": "the Materials Project"}, {"formula": "O2", "share_of_atoms": 0.056}], "energy_above_that_mixture_meV_per_atom": 12}, "notes_on_the_results": {"notes": ["Through its 6 O, Ra shares corners with 6 Fe and 6 Te. Through its 6 O, Fe shares edges with 3 Te, and corners with 6 Ra. Through its 6 O, Te shares edges with 3 Fe, and corners with 6 Ra.", "The relaxed crystal is itself among the listed phases, one built by analogy with a form of BaFeTeO₆.", "The magnetic order is undecided, since the lowest states are too close to rank with confidence.", "A distortion to a lower symmetry strains the crystal by up to 2.5% and shifts atoms by up to 0.09 Å, which is averaged out in the structure that is given. Before that averaging, Fe has 6 O (2 at 1.88, 2 at 1.91 and 2 at 2.08 Å).", "Occupations of the d shells' natural orbitals, out of 1 for each spin, with U = 2.5 eV on Fe: Fe, majority 1.00 × 2, 0.99 × 2, 0.74 and minority 0.36, 0.30, 0.16, 0.14, 0.10.", "The electrons with a U may settle in several states, and this is the lowest that a search found in this cell.", "The band gap is indirect, from Γ to L. Both edges of the gap belong to the majority spin. The least direct gap within one spin lies at L.", "Spin–orbit coupling changes the gap by at most a third, and on average narrows the direct gaps by under a third of the least one, so the bands are taken not to be inverted by it."]}, "run_times": {"relaxation_and_ground_state": ["r²SCAN+U single point, 37 runs: from 14 s (9 atoms, 45 k-points, spin-polarised, light settings) to 98 s (9 atoms, 8×8×8 k-mesh, spin-polarised) on 4 vCPUs, summing to 25 min.", "r²SCAN+U single point, 21 runs (spin-polarised): from 9 s (18 atoms, 72 k-points, light settings) to 7.7 min (36 atoms, 96 k-points) on 16 vCPUs, summing to 21 min.", "r²SCAN+U search for the lowest filling of the orbitals, 4 runs (9 atoms, 3×3×3 k-mesh, spin-polarised, light settings): 8 s to 1.7 min each on 4 vCPUs, summing to 2.5 min.", "r²SCAN+U relaxation (9 atoms, 81 k-points, spin-polarised, 6 steps): 82 s on 4 vCPUs (Intel Xeon).", "r²SCAN+U relaxation, 8 runs (spin-polarised): from 48 s (9 atoms, 300 k-points, 2 steps) to 36 min (36 atoms, 36 k-points, 24 steps) on 16 vCPUs, summing to 69 min.", "r²SCAN+U single point with band energies, 2 runs (9 atoms, 294 k-points, spin-polarised): 42 s (bands at 252 k-points) and 48 s (bands at 10 k-points) on 16 vCPUs.", "r²SCAN+U single point with band energies (9 atoms, 96 k-points, bands at 15 k-points, spin-polarised): 39 s on 4 vCPUs (AMD EPYC).", "r²SCAN+U+SOC single point with band energies, 2 runs (9 atoms, 96 k-points): 82 s (bands at 15 k-points) and 1.9 min (with a search for the band edges over many further k-points) on 16 vCPUs.", "Together these used 27 vCPU-hours."]}}